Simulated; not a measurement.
{"formula": "Sc3Ir2Pt", "space_group": "P4/mmm", "property": "Mössbauer parameters", "of": {"nucleus": "193Ir"}, "method": {"name": "r²SCAN", "program": "dft", "known_error": "These runs use's own PAW data, which differ from the ground state's."}, "notes": ["Spin–orbit coupling is left out, which can move the gradients at and beside Ir and Pt. In our tests it moved some heavy elements' by next to nothing, and Bi's in Bi₂Se₃ by over half."], "values": {"sites": {"Ir": {"isomer_shift_mm_per_s": 1.24, "quadrupole_splitting_mm_per_s": 1.4, "Vzz_1e21_V_per_m2": 9.09, "asymmetry": 0, "Vzz_axis": "along c"}}}, "structure": {"cell": {"a": 3.176, "c": 10.081}, "sites": [["Sc", "1a", 0, 0, 0], ["Sc", "2g", 0, 0, 0.3287], ["Ir", "2h", 0.5, 0.5, 0.1659], ["Pt", "1d", 0.5, 0.5, 0.5]], "relaxed_in": "r²SCAN", "starting_structure": "a calculated one from the Alexandria database"}, "ground_state": {"method": "r²SCAN", "program": "dft", "energy_above_hull_meV_per_atom": 9, "magnetic_order": "none"}, "notes_on_the_results": {"notes": ["The parameters are for atoms at rest. Velocities are for the γ ray of 73 keV. The splitting has the sign of eQVzz, for the ground level's tabulated quadrupole moment Q of +751 mb (Stone, IAEA, INDC(NDS)-0833, 2021).", "By Löwdin's projections in the DFT code, Ir's d orbitals hold 8.13 electrons, and dxy + dx²−y² − (dxz + dyz)/2 − dz² is −0.09, with z along the axis of Vzz. These counts move charge from anions to cations, so they compare only between sites with like neighbours, and to about 0.03 electron. A positive imbalance makes Vzz more positive, but uneven p orbitals, which aren't counted, often outweigh it.", "The isomer shift is against Ir metal, from the density at the nucleus by a straight line that is fitted to the measured shifts of 7 sites. So few sites make the known error itself unsure, and five of them are complex ions, which we calculated in salts of our own choice."]}, "run_times": {"this_property": ["r²SCAN single point with electric field gradients (6 atoms, 3,888 k-points): 58 s on 4 vCPUs (Intel Xeon).", "r²SCAN single point with electric field gradients on a coarser k-mesh as a check (6 atoms, 1,800 k-points): 34 s on 4 vCPUs (Intel Xeon).", "r²SCAN single point (6 atoms, 864 k-points): 15 s on 4 vCPUs (AMD EPYC).", "Together these used 7.1 vCPU-minutes."]}}